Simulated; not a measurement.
{"formula": "Ba12SrAu7", "space_group": "R-3", "property": "electric field gradients and quadrupole couplings", "method": {"name": "r²SCAN", "program": "dft", "known_error": "In our tests on 74 crystals, 83 quadrupole couplings of various elements lay typically 10% from the measured ones, and within 25% four times in five, though small ones can be far off."}, "notes": ["The gradients are for atoms at rest. Vzz is the tensor's principal value of largest size. A coupling is the size of eQVzz/h, for the isotope's tabulated quadrupole moment Q (Stone, IAEA, INDC(NDS)-0833, 2021). A site's number counts its element's sites in the structure's order. The gradients are calculated with harder PAW data than usual, which can change the gradients at elements other than Au by about a tenth.", "Spin–orbit coupling is left out, which can move the gradients at and beside Au. In our tests it moved some heavy elements' by next to nothing, and Bi's in Bi₂Se₃ by over half."], "caution": "Some of these results are doubtful; see the notes after them.", "values": {"sites": {"Ba1": {"Vzz_1e21_V_per_m2": -6.32, "asymmetry": 0.96, "isotope": "137Ba", "quadrupole_coupling_size_MHz": 36.1, "highest_NQR_line_MHz": 20.6}, "Ba2": {"Vzz_1e21_V_per_m2": -0.26, "asymmetry": 0.73, "isotope": "137Ba", "quadrupole_coupling_size_MHz": 1.51, "highest_NQR_line_MHz": 0.817}, "Sr": {"Vzz_1e21_V_per_m2": -0.63, "asymmetry": 0.0, "isotope": "87Sr", "quadrupole_coupling_size_MHz": 4.66, "highest_NQR_line_MHz": 0.777}}}, "structure": {"cell": {"a": 16.928, "c": 11.513}, "sites": [["Ba", "18f", 0.0256, 0.4398, 0.662], ["Ba", "18f", 0.0481, 0.8785, 0.3254], ["Sr", "3a", 0, 0, 0], ["Au", "3b", 0, 0, 0.5], ["Au", "18f", 0.0485, 0.8687, 0.8391]], "relaxed_in": "r²SCAN", "starting_structure": "a calculated one from the Alexandria database"}, "ground_state": {"method": "r²SCAN", "program": "dft", "energy_above_hull_meV_per_atom": 15, "magnetic_order": "none"}, "notes_on_the_results": {"notes": ["At Au1, a coarser mesh of k-points changes the gradient by 7%.", "By Löwdin's projections, Au1's d orbitals hold 9.69 electrons, and dxy + dx²−y² − (dxz + dyz)/2 − dz² is +0.01, with z along the axis of Vzz; Au2's d orbitals hold 9.70 electrons, and dxy + dx²−y² − (dxz + dyz)/2 − dz² is −0.01, with z along the axis of Vzz. These counts move charge from anions to cations, so they compare only between sites with like neighbours, and to about 0.03 electron. A positive imbalance makes Vzz more positive, but uneven p orbitals, which aren't counted, often outweigh it.", "At Ba1, Ba2 and Sr, a coarser mesh of k-points may change the gradient by up to a quarter, or by 0.04 × 10²¹ V/m² where it is small.", "Where the asymmetry is near 1, Vzz's sign and axis say little."]}, "run_times": {"this_property": ["r²SCAN single point with electric field gradients, 2 runs (20 atoms, 800 eV cutoff): 2.0 min (5×5×5 k-mesh) and 3.9 min (6×6×6 k-mesh) on 16 vCPUs (Intel Xeon).", "r²SCAN single point (20 atoms, 5×5×5 k-mesh): 50 s on 16 vCPUs (AMD EPYC).", "Together these used 1.8 vCPU-hours."]}}